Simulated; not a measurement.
{"formula": "Cs3Mn4P12O36", "space_group": "Cm", "property": "band gap and magnetic moments under pressure", "method": {"name": "r²SCAN+U (U = 1.7 eV on Mn), from cells of slightly less and more volume with the shape and atoms relaxed, at 0 K", "program": "dft", "known_error": "In our tests of r²SCAN on nine mostly stiff crystals without moments, the gap's dE/d ln V was on average 1.0 eV from the measured one and its dE/dP 7 meV per GPa, though a soft crystal's error per GPa can be many times that, and those tests say nothing of a magnet's slopes."}, "notes": ["The remaining notes are on the crystal's structure and ground state.", "In our tests on oxides of divalent Mn or Ni, the gap in r²SCAN with a U was mostly too narrow, by up to 1.8 eV.", "r²SCAN+U can choose the wrong magnetic order, or give one to a crystal that really has none.", "With a U, an order of the d orbitals can distort a crystal far more than it really does."], "caution": "Some of these results are doubtful; see the notes after them.", "structure": {"cell": {"a": 16.317, "b": 10.042, "c": 12.505, "beta": 127.51}, "sites": [["Cs", "2a", 0, 0, 0], ["Cs", "4b", 0.004, 0.2151, 0.4985], ["Mn", "2a", 0.212, 0, 0.9118], ["Mn", "2a", 0.2487, 0, 0.4261], ["Mn", "2a", 0.7496, 0, 0.5739], ["Mn", "2a", 0.7986, 0, 0.0918], ["P", "2a", 0.245, 0, 0.6843], ["P", "2a", 0.3335, 0, 0.2203], ["P", "2a", 0.668, 0, 0.7673], ["P", "2a", 0.7715, 0, 0.3344], ["P", "4b", 0.1036, 0.2923, 0.8709], ["P", "4b", 0.13, 0.2937, 0.3002], ["P", "4b", 0.3769, 0.2098, 0.7021], ["P", "4b", 0.4064, 0.2019, 0.1261], ["O", "2a", 0.1784, 0, 0.5343], ["O", "2a", 0.1841, 0, 0.7394], ["O", "2a", 0.2313, 0, 0.0794], ["O", "2a", 0.3303, 0, 0.3358], ["O", "2a", 0.6521, 0, 0.6369], ["O", "2a", 0.7732, 0, 0.8977], ["O", "2a", 0.8288, 0, 0.483], ["O", "2a", 0.8362, 0, 0.2872], ["O", "4b", 0.0167, 0.3417, 0.1698], ["O", "4b", 0.1019, 0.1476, 0.8398], ["O", "4b", 0.103, 0.3745, 0.7596], ["O", "4b", 0.1437, 0.1496, 0.2873], ["O", "4b", 0.1473, 0.3442, 0.4246], ["O", "4b", 0.1825, 0.3443, 0.008], ["O", "4b", 0.1964, 0.3746, 0.2668], ["O", "4b", 0.318, 0.1252, 0.7465], ["O", "4b", 0.3265, 0.1442, 0.9903], ["O", "4b", 0.3544, 0.1543, 0.5761], ["O", "4b", 0.3583, 0.3521, 0.7125], ["O", "4b", 0.4, 0.1247, 0.2353], ["O", "4b", 0.41, 0.3461, 0.1535], ["O", "4b", 0.4926, 0.1712, 0.8299]], "relaxed_in": "r²SCAN+U (U = 1.7 eV on Mn)", "starting_structure": "a measured one from the Crystallography Open Database"}, "values": {"gap_slope_with_pressure_meV_per_GPa": -29.1, "gap_slope_with_log_volume_eV": 0.97, "least_direct_gap_slope_with_log_volume_eV": 1.17, "log_moment_slope_with_log_volume": 0.01, "hydrostatic_bulk_modulus_GPa": 33.4}, "ground_state": {"method": "r²SCAN+U", "program": "dft", "energy_above_hull_meV_per_atom": 0, "band_gap_eV": 0.26, "magnetic_order": "ferrimagnetic", "kind_of_order_is_decided_in_this_method": false}, "notes_on_the_results": {"notes": ["With 1% less and more volume (steps of 0.01 in ln V), and the shape and atoms relaxed, in the same magnetic order, the pressure changes by +0.34 and −0.32 GPa, which is a bulk modulus of 33.4 GPa. Each 1% of volume changes a by 0.38%, b by 0.16% and c by 0.45%, and the angles too.", "The r²SCAN+U gap changes by −10 meV when squeezed and by +10 meV when stretched, so dE/d ln V is 0.97 eV and dE/dP is −29.1 meV per GPa.", "The least direct gap changes by −12 meV when squeezed and by +12 meV when stretched, so its dE/d ln V is 1.17 eV and its dE/dP is −35.0 meV per GPa.", "The integral of the spin density's size, which is 0.35 μB per atom, changes by −0.01% when squeezed and by +0.01% when stretched, so d ln m/d ln V is 0.01. The net moment doesn't change.", "Its elastic constants didn't settle whether the structure is mechanically stable, and these results are for it with its symmetry kept.", "A slope of under 1 eV in the volume is within the method's error, so even its sign is unsure.", "The remaining notes are on the crystal's structure and ground state.", "The crystal's relaxation began in space group C2/m with 55 atoms in the primitive cell, and didn't keep that symmetry.", "The magnetic order is undecided, since the runs disagree on how the lowest states rank.", "Against the structure on which the magnetic orders were first compared, the lowest one's relaxation shifts atoms by up to 0.18 Å."]}, "run_times": {"this_property": ["r²SCAN+U relaxation in a fixed cell, 7 runs (55 atoms, 48 k-points, spin-polarised): from 1.8 min (5 steps) to 11 min (9 steps) on 16 vCPUs, summing to 39 min.", "r²SCAN+U single point with band energies, 3 runs (55 atoms, 48 k-points, spin-polarised): from 6.0 min (bands at 76 k-points) to 9.5 min (bands at 70 k-points) on 16 vCPUs (Intel Xeon), summing to 23 min.", "Together these used 17 vCPU-hours."]}}